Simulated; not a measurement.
{"formula": "Mn2FeSn", "space_group": "Imm2", "property": "plasma frequency and Fermi velocity", "method": {"name": "r²SCAN", "program": "The DFT code and BoltzTraP2 26.3.1", "known_error": "In our tests on 28 metals, its plasma frequencies missed the measured ones by 13% in the median and were mostly too high, most of all in the magnets Fe and FeSn, at 1.7 and 2.6 times the measured."}, "notes": ["BoltzTraP2 interpolated the bands from 276 irreducible k-points. The sums over the Fermi surface are at 300 K, without spin–orbit coupling. The plasma frequency is Drude's, unscreened. All electrons are taken to have one mean free path λ, which isn't calculated. Correlations that make electrons heavier are left out.", "These are the figures of the magnetic order that is given, and can change much with that order.", "The remaining notes are on the crystal's structure and ground state.", "r²SCAN puts the magnetic metals Cr, Fe and Co too low in energy beside many of their compounds, so one that has been made can seem unstable, most of all where that element is among its competing phases.", "r²SCAN can give a metal moments that are too large, or that the real one lacks, and can choose the wrong order.", "r²SCAN's large moments on Mn made several metals' volumes over 5% too large in our tests."], "values": {"plasma_frequency_eV": 2.66, "rms_fermi_velocity_1e5_m_per_s": 3.0, "resistivity_times_mean_free_path_1e-16_ohm_m2": 22.0, "lowest_plasma_frequency_eV": 1.59, "highest_plasma_frequency_eV": 3.19, "resistivity_times_mean_free_path_along_best_axis_1e-16_ohm_m2": 14.7, "resistivity_times_mean_free_path_along_worst_axis_1e-16_ohm_m2": 58.9}, "structure": {"cell": {"a": 3.843, "b": 4.097, "c": 7.793}, "sites": [["Mn", "2a", 0, 0, 0], ["Mn", "2b", 0, 0.5, 0.2537], ["Fe", "2a", 0, 0, 0.5073], ["Sn", "2b", 0, 0.5, 0.7519]], "relaxed_in": "r²SCAN", "starting_structure": "a calculated one from the Alexandria database"}, "ground_state": {"method": "r²SCAN", "program": "dft", "energy_above_hull_meV_per_atom": 58, "magnetic_order": "antiferromagnetic"}, "notes_on_the_results": {"notes": ["The plasma frequency is 3.19 eV along a, 2.92 along b and 1.59 along c, with a root mean square of 2.66. On their own k-mesh, these sums have 0.46 states per eV and atom at the Fermi level.", "The resistivity times λ is 14.7 × 10⁻¹⁶ Ω m² along a, 19.5 along b and 58.9 along c, with a harmonic mean of 22.0.", "The remaining notes are on the crystal's structure and ground state.", "The crystal's relaxation began in space group F-43m with 4 atoms in the primitive cell, and didn't keep that symmetry."]}, "run_times": {"this_property": ["r²SCAN single point with band energies, 3 runs (8 atoms, 720 k-points, spin-polarised): from 20 s (bands at 115 k-points) to 29 s (bands at 320 k-points) on 16 vCPUs (AMD EPYC), summing to 77 s.", "BoltzTraP2, band interpolation and Boltzmann transport, 2 runs (8 atoms, 10 bands): 5 s (115 irreducible k-points) and 5 s (276 irreducible k-points) on 4 vCPUs (AMD EPYC).", "Together these used 21 vCPU-minutes."]}}